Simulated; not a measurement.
{"formula": "Sr2CaMoO6", "space_group": "Fm-3m", "property": "Seebeck coefficient against doping and temperature", "of": {"carriers": "holes"}, "method": {"name": "Boltzmann equation at a constant relaxation time, on r²SCAN's bands with spin–orbit coupling", "program": "The DFT code and BoltzTraP2 26.3.1", "known_error": "In our only tests with gaps over 1 eV in r²SCAN, on three oxides and TiCoSb, whose gaps reach 2.2 eV, it fell short of all 14 measured coefficients, typically by a third."}, "notes": ["BoltzTraP2 interpolated the bands from 66 k-points that symmetry leaves distinct, and misses further points near the edges by about 1 meV.", "Each mass is that of one parabolic band with as many holes and the same conductivity or Seebeck coefficient.", "While one sign of carrier conducts, the coefficient depends on how the relaxation time changes with energy, and not on its length. The second set of values has scattering in proportion to the density of states, which in doped crystals missed measurements by more, nearly always falling short, and sometimes had the wrong sign.", "Doping only moves the Fermi level in the static crystal's bands, which is crude at 10²¹ per cm³. Phonon drag and polarons are left out, and whether the crystal can be so doped or so heated isn't calculated.", "The remaining notes are on the crystal's structure and ground state.", "A real form can lie above another if it is made at high pressure or temperature. DFT can also misrank two forms, as r²SCAN puts rutile above anatase, and hcp Co above bcc.", "The gap in r²SCAN is typically 20 to 30% too narrow, by our tests."], "caution": "Some of these results are doubtful; see the notes after them.", "structure": {"cell": {"a": 8.247}, "sites": [["Sr", "8c", 0.25, 0.25, 0.25], ["Ca", "4a", 0, 0, 0], ["Mo", "4b", 0.5, 0.5, 0.5], ["O", "24e", 0.2689, 0, 0]], "relaxed_in": "r²SCAN", "starting_structure": "a calculated one from the Materials Project"}, "values": {"net_doping_per_cm3": [1e+18, 1e+19, 1e+20, 1e+21], "seebeck_coefficient_microvolt_per_K": {"300 K": [743, 545, 349, 166], "600 K": [820, 622, 424, 228], "900 K": [852, 654, 456, 257]}, "seebeck_coefficient_with_scattering_by_density_of_states_microvolt_per_K": {"300 K": [674, 476, 285, 131], "600 K": [786, 588, 391, 204], "900 K": [829, 631, 433, 237]}, "conductivity_over_relaxation_time_1e18_per_ohm_m_s": {"300 K": [0.012, 0.12, 1.2, 12], "600 K": [0.011, 0.11, 1.1, 11], "900 K": [0.011, 0.11, 1.1, 10]}, "fermi_level_below_the_valence_band_top_eV": {"300 K": [-0.15, -0.09, -0.03, 0.05], "600 K": [-0.36, -0.24, -0.12, 0.01], "900 K": [-0.59, -0.42, -0.24, -0.05]}, "conductivity_mass_in_electron_masses": {"300 K": [2.4, 2.4, 2.4, 2.4], "600 K": [2.5, 2.5, 2.5, 2.5], "900 K": [2.7, 2.7, 2.7, 2.7]}, "seebeck_mass_in_electron_masses": {"300 K": [6.9, 6.9, 7.0, 7.1], "600 K": [6.3, 6.3, 6.3, 6.1], "900 K": [5.4, 5.4, 5.4, 5.2]}, "highest_power_factor_over_relaxation_time_1e10_W_per_m_K2_s": {"300 K": 32, "600 K": 58, "900 K": 69}, "doping_at_that_power_factor_per_cm3": {"300 K": 1e+21, "600 K": 1e+21, "900 K": 1e+21}, "seebeck_coefficient_at_that_power_factor_microvolt_per_K": {"300 K": 166, "600 K": 228, "900 K": 257}, "gap_of_these_bands_eV": 2.45}, "ground_state": {"method": "r²SCAN", "program": "dft", "energy_above_hull_meV_per_atom": 68, "magnetic_order": "none"}, "notes_on_the_results": {"notes": ["The bands have a gap of 2.45 eV, against a gap of 2.46 eV without spin–orbit coupling.", "Within 0.3 eV of their top, the valence bands have maxima at Γ (one valley, shared by 2 bands) and at Γ (one valley, 0.02 eV lower).", "The highest power factor is sought among the dopings of 10¹⁷ to 10²¹ per cm³ that give the coefficient the carriers' own sign, and leave the Fermi level within 0.5 eV of the gap. At 300, 600 and 900 K it is still rising at one of those limits.", "The remaining notes are on the crystal's structure and ground state.", "The crystal lies 68 meV per atom above another structure of this formula, a measured one (COD 1536764) in space group P2_1/c."]}, "run_times": {"this_property": ["r²SCAN+SOC single point with band energies, 2 runs (10 atoms, 4×4×4 k-mesh): 11 s (bands at 7 k-points) and 13 s (bands at 20 k-points) on 4 vCPUs (AMD EPYC).", "r²SCAN+SOC single point with band energies (10 atoms, 4×4×4 k-mesh, bands at 67 k-points): 10 s on 16 vCPUs (AMD EPYC).", "BoltzTraP2, band interpolation and Boltzmann transport (10 atoms, 12 bands, 66 irreducible k-points): 12 s on 4 vCPUs (AMD EPYC).", "BoltzTraP2, band interpolation and search for valleys (10 atoms, 12 bands, 66 irreducible k-points): 5 s on 4 vCPUs (AMD EPYC).", "Together these used 5.4 vCPU-minutes."]}}